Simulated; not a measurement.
{"formula": "Sb", "space_group": "R-3m", "property": "barrier to an atom's migration", "of": {"atom": "Sb", "mechanism": "vacancy", "path": "the easiest that leads in all three directions"}, "method": {"name": "r²SCAN+rVV10 in a supercell, on paths from nudged elastic bands in the learned potential PET-MAD", "program": "The DFT code, with UPET 0.3.1 and ASE 3.30 for the paths", "known_error": "For vacancies in eight pure metals in our tests, plain r²SCAN missed measured barriers by 0.12 eV on average."}, "notes": ["The barrier is the least energy, above the lowest form of one isolated vacancy, at which the hops that were found join into one network in three directions. The energy to make the vacancy, its binding to other defects, and zero-point motion are left out.", "The supercell has 50 atoms and repeats every 11.3 Å, with the crystal's lattice held. The vacancy is neutral, since the crystal is a metal.", "The potential's own values and the size corrections come from structures that the learned potential PET-MAD relaxed and DFT didn't. The potential was trained on r²SCAN.", "Each energy has its own size correction, for the strain between the defect and its periodic copies, which the potential finds in a cell of 250 atoms.", "Fixed settings of the search for hops, unless a run says otherwise: BFGS relaxes the defect's forms to 0.015 eV/Å or for 150 steps, whichever comes first. A band starts with 5 to 9 images between its ends, and has springs of 1 eV/Å² and the improved tangent. FIRE moves it to 0.3 eV/Å or for 25 steps, and then, with its top image climbing and looser limits for the others, to 0.04 eV/Å or for 80 steps. A band that passes a resting place is split there. A top image that hasn't settled is then moved on its own, by BFGS. A hop is given up if its ends relax to other places, if over 0.12 eV/Å is left on its top image, or if an atom jumps over 2.2 Å between images. In a larger cell BFGS relaxes each form and saddle to 0.01 eV/Å or for 110 steps, with a saddle kept from moving along its band. Any band still running 120 minutes into the search is stopped, and so is any relaxation at 180 minutes.", "Fixed settings of DFT's correction of a hop: it takes up to 10 quasi-Newton steps, which start from the potential's force constants and move no atom over 0.2 Å. They end once the next is predicted to change the energy by under 0.02 eV, or 0.06 after the last that is allowed, and that change is added. A saddle whose first forces reach 0.15 eV/Å (rms) is also tested by a step off it.", "The values leave out spin–orbit coupling."], "caution": "Some of these results are doubtful; see the notes after them.", "values": {"barrier_in_all_three_directions_eV": 0.88, "hops_calculated_in_DFT": [{"between": "two Sb sites", "length_Å": 3.38, "saddle_above_the_lowest_form_eV": 0.88}], "neighbours_of_the_moving_atom": {"at_the_limiting_saddle": "8 Sb at 3.15 to 3.45 Å", "nearest_other_atom_there": "Sb at 4.56 Å", "nearest_Sb_there_had_they_not_moved": "3.42 to 3.50 Å", "nearest_Sb_when_it_is_on_its_lattice_site": "6 at 2.92 to 3.38 Å"}, "size_correction_in_the_barrier_eV": -0.05, "by_the_learned_potential_alone": {"barrier_in_all_three_directions_eV": 0.72, "energies_along_the_limiting_hop_without_size_correction_eV": [0.0, 0.39, 0.7, 0.77, 0.69, 0.29, 0.01], "limiting_hop_bows_by_Å": 0.0}}, "structure": {"cell": {"a": 4.328, "c": 11.342}, "sites": [["Sb", "6c", 0, 0, 0.2333]], "relaxed_in": "r²SCAN+rVV10", "starting_structure": "a measured one from the Crystallography Open Database"}, "ground_state": {"method": "r²SCAN+rVV10", "program": "dft", "energy_above_hull_meV_per_atom": 0, "magnetic_order": "none"}, "notes_on_the_results": {"notes": ["The path also needs 1 other kind of hop, with a lower saddle, which this calculation left to the potential.", "On the potential's vacancy and saddle, r²SCAN+rVV10 found forces of 0.09 eV/Å (rms). Relaxing them in r²SCAN+rVV10 moved atoms by up to 0.14 Å. That took 1 step for the vacancy and 1 step for the saddle.", "The easiest path, which crosses the crystal in the ab plane, takes 0.25 eV, by a calculation that rests partly on structures which only the potential relaxed.", "To the potential this lattice is squeezed, with a mean pressure of 0.9 GPa, which can shift its own values.", "In the supercell the potential has 0.35 eV for the saddle that limits its own easiest path, and on the same structures, with no atom moved, a second potential, PET-OMat, has 0.09 eV.", "The search follows a limited number of forms and hops, and can miss a lower path. Of 4 candidate hops, 2 were followed to a saddle."]}, "run_times": {"this_property": ["The learned potential PET-MAD, relaxations and nudged elastic bands for a vacancy's hops (49 atoms, at least 2 paths, minima and saddles relaxed again with 249 atoms): 41 s on 16 vCPUs (Intel Xeon).", "The learned potential PET-MAD, finite-difference Hessian to precondition DFT's steps, 2 runs (49 atoms): 22 to 24 s each on 4 vCPUs (Intel Xeon).", "r²SCAN+rVV10 single point, 4 runs (49 atoms, 54 k-points): 75 s to 3.6 min each on 16 vCPUs, summing to 9.6 min.", "Together these used 2.8 vCPU-hours."]}}